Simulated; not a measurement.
{"formula": "SrMg2Ag3", "space_group": "P6/mmm", "property": "plasma frequency and Fermi velocity", "method": {"name": "r²SCAN", "program": "The DFT code and BoltzTraP2 26.3.1", "known_error": "In our tests on 28 metals, its plasma frequencies missed the measured ones by 13% in the median and were mostly too high, most of all in the magnets Fe and FeSn, at 1.7 and 2.6 times the measured."}, "notes": ["BoltzTraP2 interpolated the bands from 780 irreducible k-points. The sums over the Fermi surface are at 300 K, without spin–orbit coupling. The plasma frequency is Drude's, unscreened. All electrons are taken to have one mean free path λ, which isn't calculated. Correlations that make electrons heavier are left out."], "structure": {"cell": {"a": 5.953, "c": 4.452}, "sites": [["Sr", "1a", 0, 0, 0], ["Mg", "2c", "1/3", "2/3", 0], ["Ag", "3g", 0.5, 0, 0.5]], "relaxed_in": "r²SCAN", "starting_structure": "a calculated one from the Alexandria database"}, "values": {"plasma_frequency_eV": 6.26, "rms_fermi_velocity_1e5_m_per_s": 9.15, "resistivity_times_mean_free_path_1e-16_ohm_m2": 12.2, "lowest_plasma_frequency_eV": 5.34, "highest_plasma_frequency_eV": 7.78, "resistivity_times_mean_free_path_along_best_axis_1e-16_ohm_m2": 8.07, "resistivity_times_mean_free_path_along_worst_axis_1e-16_ohm_m2": 16.3}, "ground_state": {"method": "r²SCAN", "program": "dft", "energy_above_hull_meV_per_atom": 47, "magnetic_order": "none"}, "notes_on_the_results": {"notes": ["The plasma frequency is 5.34 eV in the ab plane and 7.78 along c, with a root mean square of 6.26. On their own k-mesh, these sums have 0.41 states per eV and atom at the Fermi level.", "The resistivity times λ is 16.3 × 10⁻¹⁶ Ω m² in the ab plane and 8.07 along c, with a harmonic mean of 12.2."]}, "run_times": {"this_property": ["r²SCAN single point with band energies, 2 runs (6 atoms, 441 k-points): 11 s (bands at 128 k-points) and 13 s (bands at 60 k-points) on 4 vCPUs (AMD EPYC).", "r²SCAN single point with band energies, 5 runs (6 atoms, 441 k-points): from 7 s (bands at 330 k-points) to 12 s (bands at 780 k-points) on 16 vCPUs (AMD EPYC), summing to 50 s.", "BoltzTraP2, band interpolation and Boltzmann transport, 4 runs (6 atoms, 5 bands): from 12 s (60 irreducible k-points) to 15 s (780 irreducible k-points) on 4 vCPUs (AMD EPYC), summing to 54 s.", "Together these used 19 vCPU-minutes."]}}